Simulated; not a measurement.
{"formula": "CuAu2Zn6", "space_group": "C2/m", "property": "Bader charges", "method": {"name": "r²SCAN, with Bader's analysis of the density", "program": "our DFT code", "known_error": "In our tests on over 100 crystals, our DFT code's and VASP's mean charges of an element differed by 0.01 e in the median, and by about 0.3 e at most, in perchlorates, where our DFT code's match a calculation with all the electrons."}, "notes": ["Sites are numbered by element in the order of the structure's list, and are given only where an element's atoms differ by 0.05 e or more.", "A Bader charge is not an oxidation state: in a salt it's usually smaller, and in an alloy it also counts how the atoms share the space.", "Our own script averages the atoms' charges, and gives any maximum of the density on a bond between two like atoms of a non-metal or metalloid to those atoms.", "Electrons between the atoms, as in an electride, count as an atom's unless the density has a maximum there.", "The values leave out spin–orbit coupling."], "structure": {"cell": {"a": 8.573, "b": 3.837, "c": 8.238, "beta": 107.21}, "sites": [["Cu", "2a", 0, 0, 0], ["Au", "4i", 0.3262, 0, 0.7766], ["Zn", "4i", 0.0029, 0, 0.331], ["Zn", "4i", 0.338, 0, 0.1049], ["Zn", "4i", 0.339, 0, 0.4468]], "relaxed_in": "r²SCAN", "starting_structure": "a calculated one from the Alexandria database"}, "values": {"mean_charges_e": {"Cu": 0.09, "Au": -0.89, "Zn": 0.28}, "charges_of_unlike_sites_e": {"Zn1": 0.25, "Zn2": 0.38, "Zn3": 0.22}, "mean_basin_volumes_Å3": {"Cu": 12.5, "Au": 20.4, "Zn": 12.7}}, "ground_state": {"method": "r²SCAN", "program": "our DFT code", "energy_above_hull_meV_per_atom": 39, "magnetic_order": "none"}, "run_times": {"this_property": ["Our DFT code, r²SCAN single point with Bader charges (9 atoms, 675 k-points): 18 s on 16 vCPUs (AMD EPYC)."]}}